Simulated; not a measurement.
{"formula": "Ba2Mg12Au7", "space_group": "P-6", "property": "plasma frequency and Fermi velocity", "method": {"name": "r²SCAN", "program": "The DFT code and BoltzTraP2 26.3.1", "known_error": "In our tests on 28 metals, its plasma frequencies missed the measured ones by 13% in the median and were mostly too high, most of all in the magnets Fe and FeSn, at 1.7 and 2.6 times the measured."}, "notes": ["BoltzTraP2 interpolated the bands from 2759 irreducible k-points. The sums over the Fermi surface are at 300 K, without spin–orbit coupling. The plasma frequency is Drude's, unscreened. All electrons are taken to have one mean free path λ, which isn't calculated. Correlations that make electrons heavier are left out."], "values": {"plasma_frequency_eV": 3.85, "rms_fermi_velocity_1e5_m_per_s": 5.21, "resistivity_times_mean_free_path_1e-16_ohm_m2": 19.4, "lowest_plasma_frequency_eV": 3.28, "highest_plasma_frequency_eV": 4.8, "resistivity_times_mean_free_path_along_best_axis_1e-16_ohm_m2": 12.3, "resistivity_times_mean_free_path_along_worst_axis_1e-16_ohm_m2": 27.5}, "structure": {"cell": {"a": 11.18, "c": 4.323}, "sites": [["Ba", "1a", 0, 0, 0], ["Ba", "1d", "1/3", "2/3", 0.5], ["Mg", "3j", 0.1015, 0.386, 0], ["Mg", "3j", 0.3923, 0.209, 0], ["Mg", "3k", 0.0458, 0.758, 0.5], ["Mg", "3k", 0.5472, 0.1194, 0.5], ["Au", "1e", "2/3", "1/3", 0], ["Au", "3j", 0.0653, 0.6136, 0], ["Au", "3k", 0.2605, 0.0391, 0.5]], "relaxed_in": "r²SCAN", "starting_structure": "a calculated one from the Alexandria database"}, "ground_state": {"method": "r²SCAN", "program": "dft", "energy_above_hull_meV_per_atom": 0, "magnetic_order": "none"}, "notes_on_the_results": {"notes": ["The plasma frequency is 3.28 eV in the ab plane and 4.80 along c, with a root mean square of 3.85. On their own k-mesh, these sums have 0.47 states per eV and atom at the Fermi level.", "The resistivity times λ is 27.5 × 10⁻¹⁶ Ω m² in the ab plane and 12.3 along c, with a harmonic mean of 19.4."]}, "run_times": {"this_property": ["r²SCAN single point with band energies, 15 runs (21 atoms, 144 k-points): from 21 s (bands at 30 k-points) to 2.9 min (bands at 539 k-points) on 16 vCPUs, summing to 24 min.", "BoltzTraP2, band interpolation and Boltzmann transport, 6 runs (21 atoms): from 6 s (12 bands, 30 irreducible k-points) to 71 s (13 bands, 2,759 irreducible k-points) on 4 vCPUs (AMD EPYC), summing to 1.9 min.", "Together these used 6.6 vCPU-hours."]}}